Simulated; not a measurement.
{"film": "Rh", "face": "Rh(211)", "precursor": "Rh(acac)3", "co_reactants": ["O3"], "abbreviations": {"Hacac": "acetylacetone (enol), C5H8O2", "acac": "acetylacetonate, C5H7O2"}, "about": "A calculated cycle of thermal atomic layer deposition (ALD), in growth on one face of the film itself, so it says nothing of nucleation on another material. Its values are calculated, and use a measurement only where they say so. The precursor and the process may never have been tried, and volatility wasn't calculated. * marks an adsorbed species, (g) a gas and (s) a solid. Formulas show which atoms are joined, and no multiple bonds.", "caveat": "In rev-vdW-DF2's tests of this slab with Cl, CO and an adatom, a finer k-mesh than the energies' moved an energy of adsorption by up to 0.02 eV (1.3%), a wider cell (where the site was the same) by 0.006 eV (0.4%), and more held layers by 0.03 eV (1.7%), where the percentages are of those energies' mean size. The clean slab has no moment in rev-vdW-DF2, but r²SCAN+rVV10 has a magnetic state that is 2 meV an atom lower, which isn't used.", "series": ["Thermal ALD on Rh(211) with O3, in which the metal's precursor changes", "Thermal ALD on Rh(211) from Rh(acac)3, in which the co-reactant changes", "Thermal ALD from Rh(acac)3 and O3, in which the film or its face changes"], "conditions": "Rh(acac)3 at 10 Pa for 2 s, then O3 at 100 Pa for 10 s, each followed by 5 s in vacuum.", "method": {"slab": "The slab was cut from the crystal at rev-vdW-DF2's lattice (a = 3.811 Å), and is 8.4 Å thick, with its lowest 50% of atoms held. It has (111) terraces three atoms wide, between (100) steps.", "dft": "Plane-wave PAW DFT in our DFT code. Each adsorbed fragment and each step was calculated alone on a slab about 11 to 14 Å wide. Learned potentials proposed poses and paths, and rev-vdW-DF2 gave the structures and the adsorbates' harmonic vibrations. r²SCAN+rVV10, optB88-vdW and RPBE are single points on those. optB88-vdW is close kin to rev-vdW-DF2, so their agreement shows little. RPBE has no dispersion, and can leave a molecule unbound on those structures, which acts as a false barrier to its landing, so its kinetics means little for bulky precursors. r²SCAN+rVV10 would make this slab a magnet, so for states with a moment it ran without spin, and rev-vdW-DF2's change with spin was added. ", "network": "The steps were listed by rule: the loss of each ligand, the scissions of small fragments, chosen transfers of H and of ligands, and the ways to volatile products. A step outside that list may be faster. A metal complex or silane that any of our cycles doses is taken only in the pose in which it lands, even where a step makes it on the face. Some have a form that is lower by 0.2 to about 2 eV, so such a step can be far too slow. A larger ligand breaks down only by the one or two routes that a rough search with the learned potential PET-MAD found easiest, and takes H in one order. That choice matters: for one Ru precursor, adding other cycles' carbon fragments cut the growth 7 to 600 times, and the precursor's own deposition thousands of times.", "rates": "Harmonic transition-state theory, on the adsorbates' own modes less a saddle's lowest, with those under 50 cm⁻¹ raised to that, and ideal gases with their full entropy. There's no tunnelling, and equivalent paths count once. Diffusion and a molecule's landing in its adsorbed state are assumed to have no barrier. An atom joins or leaves a solid, with no barrier, as a bare adatom. On a flat face a lone one usually lies well above the solid, so the last ligand may leave more easily at a real step or island. A metal atom can also do so with one of the face's O, as at a kink, and in a further run with one halogen. Either can give etching, which may or may not be real. Where DFT's layers of a compound film's own elements, or of Al or Zn, gather into islands, atoms also pass straight between those and the solids, which can speed etching as well as growth, though a step's values are a lone adatom's. Other atoms first have to leave theirs.", "simulation": "Our own mean-field rate equations, with 15 sites a nm² and nothing fitted to measurements, ran from the clean face for up to 100 cycles. Residues can go on building up for thousands, so even a growth that isn't marked as still changing may later fall, or stop. By-products never return, one with a metal, Si or B but no C or H leaves no faster than its vapour pressure in that functional allows (where it isn't also a reactant, and the calculated solids and 100 Pa of O2 can make it up; RPBE's is often many powers of ten above the others', and can give false etching), and the face keeps its structure. In a cycle, residues stay on top and block the face, and a solid that their chemical potentials favour is only noted. The precursor was also run by itself, on the steps that all its cycles on this face share, and once more with its metal's carbides, nitrides, oxides and phosphides free to grow and one atomic layer of the film within reach. Any carbon of its own can also become graphite, with no barrier, in a third such run, and in no other. In those three its own O, and its N except on a nitride, are crowded as its other fragments are. No other solid has a surface of its own, so the model can miss the growth of an oxide that ends a real window. The cycles ended sooner only where they repeated exactly, or were very slow to integrate. Any others are marked as still changing if their deposit varied by over 5% plus 0.005 atoms a nm² in the last 30, unless they swing. A swing's mean can depend on the time steps. Bare foreign adatoms that are under 1e-20 a site name no solid, unless the face also holds islands of them, or bare carbon chains.", "crowding": "A fragment's binding weakens as in DFT's layers of it, or of one with the same two or more atoms other than H, and steeply beyond the densest, which a small cell can make too sharp for a large ligand. Any other, and NH3, is raised by the layer's spreading pressure times its van der Waals footprint, and if it's volatile by at most its binding. Any attraction in DFT's layers is left out, unless single atoms gather into islands. A gas with a calculated vapour pressure counts as volatile above 1e-4 Pa, a sharp switch that can itself start or stop the growth. Only this cycle's own layers lend their curves, so another cycle on this face may crowd the same fragment differently. A molecule that may lie on top of the layer takes almost no room, so one that evaporates slowly can pile up past a layer. A metal complex's saddle is raised as its reactants are, and any other by the mean of its two sides. There are no hydrogen bonds between unlike species, so NH3 and H2O are hindered too much. In 5678 of our rev-vdW-DF2 calculations of a fragment or a saddle in a layer of another, made after this rule was chosen, the mean rise was 0.52 eV, and 0.80 eV by this rule, whose mean error was 0.50 eV (77% of the rises' mean size). 40% of those layers were of O, CO, Cl or F, and 75% on pure metals. A full layer can jam, since a step's products need their whole size in it, which can give a false lack of growth. Growth can be very sensitive to those sizes: making one residue 7% smaller cut one cycle's a hundredfold, and giving fragments that differ only in H their own sizes, in place of one, moved some onsets by over 200 K, in several functionals alike. The model also assumes that H crowds only H, that bare metal atoms crowd only each other, that a co-reactant's own O, N, halogen, Si, B, Al or Zn species crowd only each other (but for O beside a halide or oxide precursor), and that all the rest crowd each other. In DFT's layers those groups do crowd each other. The assumption stands in for a real layer's defects and for reactions on top of it, so the groups' amounts can add up to more than a real face holds. One further run has a single group. Where a layer was calculated in two cells, and its lone fragment binds more strongly in the wider one than in the narrower, that gain is left out, as is any smaller repulsion."}, "checks_against_measurements": ["This model missed our pass mark against published processes (70% of each outcome right, and temperatures within 50 K, better than guessing their median and 75% in order). So did an earlier version, whose cases guided its changes. It ran at its own doses, on flat faces, and is fitted to no case, but wasn't built blind to any. Growth counted, self-limited or not, at any temperature that the paper tried, unless one foreign solid stayed favoured. The figures are rev-vdW-DF2's. Its new cases are too few for a pass. Of 6 processes that grew the metal, it grew it in 3, but all of those are just old cases with one more dose. In 6 that grew an oxide or a nitride, it grew no metal, but nothing else either. For 7 precursors, its temperatures of decomposition were a mean 219 K from the published ones (42% of the absolute temperature; +162 K with its sign), or 120 K (23%; +40 K) if their carbon can become graphite, against 85 K for guessing their median. Many of the published ones are only upper bounds, and one is disputed. On the old cases, which are no test of the changes, it grew the metal in 19 of the 24 that did (RPBE in 4, and rev-vdW-DF2 in 2 if every adsorbate crowds every other), and wrongly in 3 of the 11 that didn't. It was off by 78 K (16%; +58 K) in 18 lowest reported temperatures of growth, against 47 K for guessing, and by 267 K (50%; +255 K) in 8 of decomposition, or 126 K (24%; +37 K) with graphite, against 86 K. Temperatures outside 50 to 650 °C count as those ends, and without graphite 9 of the 15 precursors didn't decompose below 650 °C. Most of the processes that grew the metal burn the ligands of Ru, Rh or Ir, and none confirms the model's growth from a chloride, or of a silicide or an aluminide.", "Against the tabulated enthalpies of 26 whole reactions of 12 precursors (halides, carbonyls and RuO₄), for each molecule of precursor, the mean absolute error was 1.57 eV (47% of the mean size) in rev-vdW-DF2, 1.59 (47%) in r²SCAN+rVV10, 1.94 (57%) in optB88-vdW and 1.76 (52%) in RPBE. Every one was too far uphill in every method, so the methods' spread doesn't show this error. VASP repeated three of them in all but RPBE, and was a further 0.05 to 0.36 eV uphill (2% to 13% of the error). In rev-vdW-DF2, 93 differences between them of over 0.3 eV (5.1 on average) were 15% off, and 95% had the right sign. So rev-vdW-DF2 missed our pass mark (0.5 eV and 15%). For 3 that burn two precursors' ligands, the mean absolute error was 5.53 eV (8.9% of the mean size) in rev-vdW-DF2, 4.46 (7.1%) in r²SCAN+rVV10, 5.67 (9.1%) in optB88-vdW and 4.88 (7.8%) in RPBE. So rev-vdW-DF2 missed our pass mark (the same).", "Against 15 barriers of small molecules on Ru, Rh, Ir and NiAl, derived from measurements (three are those of functionals that match molecular beams, one of them RPBE), the mean absolute error was 0.41 eV (46% of the mean size) in rev-vdW-DF2, 0.50 (55%) in r²SCAN+rVV10, 0.35 (39%) in optB88-vdW and 0.16 (18%) in RPBE. On average rev-vdW-DF2 put the 7 from the gas 0.56 eV (77%) too low, the 5 splittings on the surface 0.29 eV (31%) too low and the 3 recombinations 0.28 eV (22%) too high. In rev-vdW-DF2, 29 differences between them of over 0.2 eV (0.87 on average) were 58% off, and 86% had the right sign. So rev-vdW-DF2 missed our pass mark (0.2 eV and 25%, with differences under 50% off and 85% right in sign). RPBE met it. Trends between faces are barely tested. No measured case had a halogen, a precursor or a large ligand, or was on Mo or a silicide.", "Against 9 binding energies of H, O and small molecules on Ru, Rh and Ir, derived from measurements, the mean absolute error was 0.33 eV (29% of the mean size) in rev-vdW-DF2, 0.49 (43%) in r²SCAN+rVV10, 0.33 (29%) in optB88-vdW and 0.29 (25%) in RPBE. In rev-vdW-DF2, all of them were too strong. RPBE's error is mostly that of NH₃ and two alkanes, which it binds too weakly or not at all. In rev-vdW-DF2, 7 differences between them of over 0.2 eV (0.61 on average) were 25% off, and 100% had the right sign. So rev-vdW-DF2 missed our pass mark (0.2 eV and 25%, with differences under 50% off and 85% right in sign). Trends between faces are barely tested. No measured case had a halogen, a precursor or a large ligand, or was on Mo or a compound."], "this_network": {"fragments": 71, "steps": {"with a saddle": 132, "with no saddle on their lowest proposed path": 2, "with an estimated top": 2}, "layers": 11}, "how_steps_are_given": "Each functional's list is the reaction energy and the barrier (electronic, in eV), and log10 of the rate constant per second at 200, 300 and 400 °C. All are for the bare face, and count from reactants that lie apart, so crowding changes them. A rate is the constant times each reactant's coverage, and a landing's is for one site at its dose's pressure. The bonds and the prefactor are rev-vdW-DF2's, and the prefactor goes with the electronic barrier at 300 °C. The lists of fastest steps rank only scissions, chosen transfers and desorption, and not additions or most other reverse steps, which may be faster.", "cycle": {"simulation": "rev-vdW-DF2's at 250 °C", "outcome": "self-limited growth", "its last cycle's balance for each Rh atom, to two figures, without traces but with side reactions, which an endless supply of gas can make huge": "Rh(acac)3(g) + 34000 O3(g) → Rh(s) + 7.7 CO2(g) + 7.3 CO(g) + 3.8 H2(g) + 51000 O2(g) + 6.8 H2O(g)", "route": "One closed route along that cycle's net flows, for one unit of Rh. Others run beside it, so its net reaction needn't be the balance.", "net": {"reaction": "Rh(acac)3(g) + 69/2 O3(g) → Rh(s) + 15 CO2(g) + 69/2 O2(g) + 21/2 H2O(g)", "electronic energy, and free energy at 200, 300 and 400 °C with each gas at 1 bar, in eV": {"rev-vdW-DF2": [-115.92, -132.51, -136.05, -139.5], "r²SCAN+rVV10": [-131.74, -148.32, -151.86, -155.31], "optB88-vdW": [-117.39, -133.97, -137.51, -140.96], "RPBE": [-121.88, -138.47, -142.0, -145.45]}, "agreement": "The functionals agree on the sign at 300 °C, where they differ by up to 15.81 eV, or 11% of its mean size.", "by_other_methods": {"about": "Enthalpy at 298 K, partly from measurement. The gases and the solid's free atoms are in each method, in Gaussians, with rev-vdW-DF2's vibrations. The atoms condense by their elements' measured enthalpies of sublimation (CRC Handbook, 2000), and a compound forms from its elements in rev-vdW-DF2. It has no spin–orbit coupling, whose lowering of a heavy atom would put deposition further downhill. No rate or simulation uses it. Against the tabulated enthalpies of 12 reductions of gaseous halides and oxides by H₂, the mean absolute error was 0.46 eV (20% of the mean size) in ωB97M-V, 0.55 (23%) in ωB97M(2) and 0.35 (15%) in CCSD(T). So ωB97M-V missed our pass mark (0.5 eV and 15%). On the 26 reactions by which the slabs' methods were checked, the mean absolute error was 0.72 eV (21% of the mean size) in ωB97M-V, 0.85 (25%) in ωB97M(2) and 0.32 (9.4%) in CCSD(T). On the 3 that burn ligands, the mean absolute error was 1.68 eV (2.7% of the mean size) in ωB97M-V, 1.68 (2.7%) in ωB97M(2) and 0.32 (2.1%) in CCSD(T) (on the 1 that gave a value). No scored case had Rh or Ir.", "enthalpy_at_25_°C_eV": {"ωB97M-V": -139.97, "ωB97M(2)": -138.63}}}, "doses": [{"dose": "Rh(acac)3", "sum": "Rh(acac)3(g) + 33/2 O* → Rh(s) + 6 CO2(g) + 21/2 H2O(g) + 9 C*", "steps": [{"step": "Rh(acac)3(g) → Rh(acac)3*", "rev-vdW-DF2": [-2.83, 0.0, 3.6, 3.6, 3.5], "r²SCAN+rVV10": [-3.49, 0.0, 3.6, 3.6, 3.5], "optB88-vdW": [-2.98, 0.0, 3.6, 3.6, 3.5], "RPBE": [0.02, 0.02, -4.7, -4.6, -4.5]}, {"step": "Rh(acac)3* → Rh(CH3C(O)CHC(CH2)O)(acac)2* + H*", "rev-vdW-DF2": [-1.73, 0.41, 9.2, 9.6, 9.9], "r²SCAN+rVV10": [-2.12, 0.23, 11.2, 11.3, 11.3], "optB88-vdW": [-1.65, 0.62, 7.0, 7.8, 8.3], "RPBE": [-0.1, 1.32, -0.4, 1.7, 3.2], "bonds_at_the_saddle": "C–H 1.44 Å", "log10_prefactor": 13.2}, {"step": "Rh(CH3C(O)CHC(CH2)O)(acac)2* → Rh(acac)2* + CH3C(O)CHC(CH2)O*", "rev-vdW-DF2": [-0.88, 0.84, 6.5, 8.0, 9.0], "r²SCAN+rVV10": [-0.84, 1.09, 3.7, 5.7, 7.1], "optB88-vdW": [-0.67, 0.81, 6.7, 8.2, 9.2], "RPBE": [-1.24, 0.36, 11.6, 12.2, 12.6], "bonds_at_the_saddle": "Rh–O 2.71 Å", "log10_prefactor": 15.3}, {"step": "Rh(acac)2* → Rh(acac)* + acac*", "rev-vdW-DF2": [-0.3, 0.53, 7.8, 8.8, 9.5], "r²SCAN+rVV10": [-0.34, 0.5, 8.2, 9.1, 9.8], "optB88-vdW": [-0.27, 0.45, 8.8, 9.6, 10.2], "RPBE": [-0.4, 0.63, 6.8, 8.0, 8.8], "bonds_at_the_saddle": "Rh–O 3.05 Å", "log10_prefactor": 13.5}, {"step": "CH3C(O)CHC(CH2)O* → CH2C(O)CHC(CH2)O* + H*", "times": "3", "rev-vdW-DF2": [-0.23, 0.53, 8.3, 9.0, 9.6], "r²SCAN+rVV10": [-0.37, 0.48, 8.8, 9.4, 9.9], "optB88-vdW": [-0.19, 0.59, 7.7, 8.5, 9.2], "RPBE": [0.18, 0.84, 5.0, 6.4, 7.3], "bonds_at_the_saddle": "C–H 1.42 Å", "log10_prefactor": 13.7}, {"step": "CH2C(O)CHC(CH2)O* → CH2C(O)CHC(CH)O* + H*", "times": "3", "rev-vdW-DF2": [-0.08, 0.58, 8.1, 9.0, 9.6], "r²SCAN+rVV10": [-0.18, 0.55, 8.4, 9.3, 9.8], "optB88-vdW": [0.03, 0.69, 6.9, 8.0, 8.8], "RPBE": [0.11, 0.78, 6.0, 7.3, 8.1], "bonds_at_the_saddle": "C–H 1.61 Å", "log10_prefactor": 14.1}, {"step": "CH2C(O)CHC(CH)O* → CH2C(O)CHC(C)O* + H*", "times": "3", "rev-vdW-DF2": [-0.25, 0.59, 8.3, 9.2, 9.8], "r²SCAN+rVV10": [-0.29, 0.62, 8.0, 9.0, 9.6], "optB88-vdW": [-0.18, 0.69, 7.2, 8.3, 9.1], "RPBE": [-0.32, 0.57, 8.6, 9.4, 10.0], "bonds_at_the_saddle": "C–H 1.46 Å", "log10_prefactor": 14.4}, {"step": "CH2C(O)CHC(C)O* → CHC(O)CHC(C)O* + H*", "times": "3", "rev-vdW-DF2": [0.17, 0.86, 5.3, 6.6, 7.6], "r²SCAN+rVV10": [0.09, 0.85, 5.4, 6.7, 7.7], "optB88-vdW": [0.29, 0.99, 4.0, 5.6, 6.7], "RPBE": [0.39, 1.09, 2.9, 4.7, 6.0], "bonds_at_the_saddle": "C–H 1.61 Å", "log10_prefactor": 14.2}, {"step": "CHC(O)CHC(C)O* → CC(O)CHC(C)O* + H*", "times": "3", "rev-vdW-DF2": [-0.59, 0.54, 9.0, 9.8, 10.4], "r²SCAN+rVV10": [-0.66, 0.52, 9.1, 9.9, 10.4], "optB88-vdW": [-0.49, 0.62, 8.1, 9.0, 9.7], "RPBE": [-0.63, 0.51, 9.3, 10.0, 10.6], "bonds_at_the_saddle": "C–H 1.53 Å", "log10_prefactor": 14.5}, {"step": "CC(O)CHC(C)O* → CHC(C)O* + CCO*", "times": "3", "rev-vdW-DF2": [0.15, 1.38, 0.2, 2.7, 4.5], "r²SCAN+rVV10": [0.2, 1.6, -2.2, 0.8, 2.8], "optB88-vdW": [0.11, 1.29, 1.1, 3.5, 5.1], "RPBE": [-0.28, 1.0, 4.3, 6.1, 7.3], "bonds_at_the_saddle": "C–C 1.95 Å", "log10_prefactor": 14.8}, {"step": "CHC(C)O* → CCO* + CH*", "times": "3", "rev-vdW-DF2": [-0.44, 0.91, 4.3, 5.9, 7.1], "r²SCAN+rVV10": [-0.55, 0.96, 3.8, 5.5, 6.7], "optB88-vdW": [-0.31, 1.03, 3.0, 4.9, 6.2], "RPBE": [-0.28, 1.11, 2.2, 4.2, 5.6], "bonds_at_the_saddle": "C–C 1.88 Å", "log10_prefactor": 13.9}, {"step": "CCO* → CO* + C*", "times": "6", "rev-vdW-DF2": [-0.96, 0.45, 8.7, 9.5, 10.1], "r²SCAN+rVV10": [-1.08, 0.47, 8.5, 9.4, 10.0], "optB88-vdW": [-0.93, 0.45, 8.7, 9.5, 10.1], "RPBE": [-1.0, 0.44, 8.8, 9.6, 10.2], "bonds_at_the_saddle": "C–C 1.90 Å", "log10_prefactor": 13.5}, {"step": "CH* → C* + H*", "times": "3", "rev-vdW-DF2": [-0.16, 0.72, 6.8, 7.9, 8.7], "r²SCAN+rVV10": [-0.24, 0.72, 6.8, 7.9, 8.7], "optB88-vdW": [-0.09, 0.81, 5.8, 7.1, 8.0], "RPBE": [-0.11, 0.77, 6.2, 7.5, 8.3], "bonds_at_the_saddle": "C–H 1.37 Å", "log10_prefactor": 14.2}, {"step": "acac* → CH3C(O)CHC(CH2)O* + H*", "times": "2", "rev-vdW-DF2": [-0.22, 0.56, 7.7, 8.5, 9.0], "r²SCAN+rVV10": [-0.31, 0.52, 8.1, 8.8, 9.3], "optB88-vdW": [-0.15, 0.68, 6.4, 7.4, 8.2], "RPBE": [0.04, 0.82, 4.9, 6.2, 7.1], "bonds_at_the_saddle": "C–H 1.45 Å", "log10_prefactor": 13.4}, {"step": "Rh(acac)* + O* → RhO(acac)*", "rev-vdW-DF2": [0.03, 0.51, 7.8, 8.8, 9.5], "r²SCAN+rVV10": [-0.02, 0.52, 7.7, 8.7, 9.4], "optB88-vdW": [0.03, 0.47, 8.3, 9.1, 9.8], "RPBE": [0.2, 0.55, 7.5, 8.5, 9.2], "bonds_at_the_saddle": "Rh–O 2.85 Å", "log10_prefactor": 13.3}, {"step": "RhO(acac)* → RhO* + acac*", "rev-vdW-DF2": [-0.18, 0.3, 8.7, 9.3, 9.7], "r²SCAN+rVV10": [-0.17, 0.31, 8.7, 9.2, 9.6], "optB88-vdW": [-0.16, 0.31, 8.6, 9.2, 9.6], "RPBE": [-0.34, 0.32, 8.6, 9.1, 9.6], "bonds_at_the_saddle": "Rh–O 2.98 Å", "log10_prefactor": 11.9}, {"step": "RhO* → Rh(s) + O*, as at a kink, with no saddle by assumption", "reaction_energy_eV": {"rev-vdW-DF2": -0.24, "r²SCAN+rVV10": -0.18, "optB88-vdW": -0.24, "RPBE": -0.25}}, {"step": "CO* + O* → CO2*", "times": "6", "rev-vdW-DF2": [0.62, 1.23, -1.0, 1.3, 2.9], "r²SCAN+rVV10": [0.47, 1.14, -0.1, 2.0, 3.5], "optB88-vdW": [0.7, 1.29, -1.7, 0.7, 2.4], "RPBE": [1.05, 1.63, -5.2, -2.2, -0.1], "bonds_at_the_saddle": "C–O 1.89 Å", "log10_prefactor": 12.1}, {"step": "CO2* → CO2(g)", "times": "6", "rev-vdW-DF2": [0.69, 0.69, 9.2, 10.5, 11.4], "r²SCAN+rVV10": [1.05, 1.05, 5.5, 7.4, 8.7], "optB88-vdW": [0.61, 0.61, 10.0, 11.2, 11.9], "RPBE": [-0.37, 0.0, 13.0, 13.1, 13.1], "log10_prefactor": 16.6}, {"step": "H* + O* → OH*", "times": "21", "rev-vdW-DF2": [-0.11, 0.82, 5.0, 6.4, 7.4], "r²SCAN+rVV10": [-0.13, 0.86, 4.5, 6.1, 7.1], "optB88-vdW": [-0.13, 0.88, 4.3, 5.9, 7.0], "RPBE": [-0.14, 0.95, 3.6, 5.3, 6.5], "bonds_at_the_saddle": "O–H 1.46 Å", "log10_prefactor": 13.6}, {"step": "2 OH* → H2O* + O*", "times": "21/2", "rev-vdW-DF2": [0.6, 0.68, 6.3, 7.4, 8.1], "r²SCAN+rVV10": [0.72, 0.75, 5.6, 6.7, 7.6], "optB88-vdW": [0.62, 0.68, 6.3, 7.3, 8.1], "RPBE": [0.54, 0.8, 5.0, 6.3, 7.2], "bonds_at_the_saddle": "O–H 1.30 Å, H–O 1.16 Å", "log10_prefactor": 13.3}, {"step": "H2O* → H2O(g)", "times": "21/2", "rev-vdW-DF2": [0.65, 0.65, 8.3, 9.4, 10.0], "r²SCAN+rVV10": [0.8, 0.8, 6.8, 8.1, 8.9], "optB88-vdW": [0.65, 0.65, 8.3, 9.3, 10.0], "RPBE": [0.23, 0.23, 12.8, 13.0, 13.1], "log10_prefactor": 15.1}]}, {"dose": "O3", "sum": "69/2 O3(g) + 9 C* → 9 CO2(g) + 69/2 O2(g) + 33/2 O*", "steps": [{"step": "O3(g) → O3*", "times": "69/2", "rev-vdW-DF2": [-3.05, 0.0, 5.1, 5.0, 5.0], "r²SCAN+rVV10": [-3.37, 0.0, 5.1, 5.0, 5.0], "optB88-vdW": [-3.12, 0.0, 5.1, 5.0, 5.0], "RPBE": [-2.37, 0.0, 5.1, 5.0, 5.0]}, {"step": "O3* → O2* + O*, with no saddle by assumption", "times": "69/2", "note": "Many starts of O3* fell apart as they relaxed on the learned potential PET-MAD, so the simulation lets it split and rejoin with no saddle, beside any path that has one. DFT didn't test that.", "reaction_energy_eV": {"rev-vdW-DF2": -2.81, "r²SCAN+rVV10": -2.96, "optB88-vdW": -2.83, "RPBE": -2.73}}, {"step": "O2* → O2(g)", "times": "69/2", "rev-vdW-DF2": [2.22, 2.22, -6.6, -2.6, 0.2], "r²SCAN+rVV10": [2.15, 2.15, -5.9, -2.0, 0.7], "optB88-vdW": [2.24, 2.24, -6.9, -2.8, 0.0], "RPBE": [1.64, 1.64, -0.4, 2.5, 4.5], "log10_prefactor": 16.9}, {"step": "C* + O* → CO*", "times": "9", "rev-vdW-DF2": [-0.45, 1.25, -0.7, 1.6, 3.3], "r²SCAN+rVV10": [-0.34, 1.33, -1.5, 1.0, 2.7], "optB88-vdW": [-0.59, 1.19, 0.0, 2.2, 3.7], "RPBE": [-0.75, 1.32, -1.4, 1.0, 2.8], "bonds_at_the_saddle": "C–O 2.04 Å", "log10_prefactor": 12.7}, {"step": "CO* + O* → CO2*", "times": "9", "values": "as above"}, {"step": "CO2* → CO2(g)", "times": "9", "values": "as above"}]}]}, "competing_reactions": {"fastest_steps_of_each_reactant_and_ligand": {"Rh(acac)3*": [{"step": "Rh(acac)3* → Rh(CH3C(O)CHC(CH2)O)(acac)2* + H*", "values": "as above"}, {"step": "Rh(acac)3* + O* → Rh(CH3C(O)CHC(CH2)O)(acac)2* + OH*", "rev-vdW-DF2": [-1.84, 1.08, 2.5, 4.1, 5.2], "r²SCAN+rVV10": [-2.25, 0.91, 4.4, 5.6, 6.5], "optB88-vdW": [-1.78, 1.3, 0.2, 2.2, 3.6], "RPBE": [-0.23, 2.37, -11.2, -7.2, -4.4], "bonds_at_the_saddle": "C–H 1.48 Å, H–O 1.45 Å", "log10_prefactor": 13.6}, {"step": "Rh(acac)3* → Rh(acac)2* + acac*", "note": "Its top is the highest of several saddles.", "rev-vdW-DF2": [-2.4, 1.03, 2.1, 3.8, 5.0], "r²SCAN+rVV10": [-2.65, 0.88, 3.7, 5.1, 6.2], "optB88-vdW": [-2.17, 1.08, 1.5, 3.4, 4.7], "RPBE": [-1.37, 2.02, -8.5, -5.0, -2.4], "bonds_at_the_saddle": "Rh–O 2.10 Å", "log10_prefactor": 12.8}, {"step": "Rh(acac)3* → Rh(acac)3(g)", "rev-vdW-DF2": [2.83, 2.83, -9.1, -3.9, -0.2], "r²SCAN+rVV10": [3.49, 3.49, -16.1, -9.7, -5.2], "optB88-vdW": [2.98, 2.98, -10.8, -5.2, -1.4], "RPBE": [-0.02, 0.0, 13.0, 13.1, 13.1], "log10_prefactor": 21.0}], "O3*": [{"step": "O3* → O2* + O*", "note": "Its lowest proposed path had no saddle. Any further barrier is the height of a pose on that path over the lowest one.", "rev-vdW-DF2": [-2.81, 0.03, 11.3, 11.3, 11.4], "r²SCAN+rVV10": [-2.96, 0.0, 13.0, 13.1, 12.9], "optB88-vdW": [-2.83, 0.03, 11.2, 11.3, 11.3], "RPBE": [-2.73, 0.51, 6.2, 7.2, 7.8], "log10_prefactor": 11.6}, {"step": "O3* → O3(g)", "rev-vdW-DF2": [3.05, 3.05, -16.2, -10.7, -6.8], "r²SCAN+rVV10": [3.37, 3.37, -19.6, -13.5, -9.2], "optB88-vdW": [3.12, 3.12, -17.0, -11.4, -7.4], "RPBE": [2.37, 2.37, -9.0, -4.7, -1.8], "log10_prefactor": 16.1}], "acac*": [{"step": "acac* → CH3C(O)CHC(CH2)O* + H*", "values": "as above"}, {"step": "acac* + O* → CH3C(O)CHC(CH2)O* + OH*", "rev-vdW-DF2": [-0.33, 0.9, 3.1, 4.5, 5.5], "r²SCAN+rVV10": [-0.44, 0.91, 3.0, 4.4, 5.5], "optB88-vdW": [-0.28, 0.94, 2.7, 4.2, 5.2], "RPBE": [-0.1, 1.2, -0.2, 1.8, 3.3], "bonds_at_the_saddle": "C–H 1.47 Å, H–O 1.16 Å", "log10_prefactor": 12.4}]}, "the_precursor_alone": {"about": "One dose and purge of the precursor on the clean face at 400 °C, in rev-vdW-DF2's simulation.", "gases_given_off_less_taken_up_per_nm2": {"H2(g)": 9.9, "CO(g)": 5.7, "Rh(acac)3(g)": -0.94}, "left_on_each_nm2": {"C*": 4.1, "C2*": 2.2}, "one_of_its_routes": "Rh(acac)3(g) → Rh(s) + 6 CO(g) + 21/2 H2(g) + 9 C*", "steps": [{"step": "Rh(acac)3(g) → Rh(acac)3*", "values": "as above"}, {"step": "Rh(acac)3* → Rh(CH3C(O)CHC(CH2)O)(acac)2* + H*", "values": "as above"}, {"step": "Rh(CH3C(O)CHC(CH2)O)(acac)2* → Rh(acac)2* + CH3C(O)CHC(CH2)O*", "values": "as above"}, {"step": "Rh(acac)2* → Rh(acac)* + acac*", "values": "as above"}, {"step": "Rh(acac)* → Rh(CH3C(O)CHC(CH2)O)* + H*", "rev-vdW-DF2": [-0.56, 0.42, 9.5, 10.0, 10.4], "r²SCAN+rVV10": [-0.66, 0.42, 9.6, 10.1, 10.5], "optB88-vdW": [-0.5, 0.51, 8.6, 9.3, 9.8], "RPBE": [-0.29, 0.55, 8.2, 9.0, 9.5], "bonds_at_the_saddle": "C–H 1.44 Å", "log10_prefactor": 13.8}, {"step": "Rh(CH3C(O)CHC(CH2)O)* → Rh* + CH3C(O)CHC(CH2)O*", "rev-vdW-DF2": [0.36, 1.07, 2.0, 4.0, 5.3], "r²SCAN+rVV10": [0.38, 1.02, 2.5, 4.3, 5.7], "optB88-vdW": [0.37, 1.06, 2.1, 4.0, 5.4], "RPBE": [0.27, 1.01, 2.6, 4.5, 5.8], "bonds_at_the_saddle": "Rh–O 3.00 Å", "log10_prefactor": 13.3}, {"step": "acac* → CH3C(O)CHC(CH2)O* + H*", "values": "as above"}, {"step": "CH3C(O)CHC(CH2)O* → CH2C(O)CHC(CH2)O* + H*", "times": "3", "values": "as above"}, {"step": "CH2C(O)CHC(CH2)O* → CH2C(O)CHC(CH)O* + H*", "times": "3", "values": "as above"}, {"step": "CH2C(O)CHC(CH)O* → CH2C(O)CHC(C)O* + H*", "times": "3", "values": "as above"}, {"step": "CH2C(O)CHC(C)O* → CHC(O)CHC(C)O* + H*", "times": "3", "values": "as above"}, {"step": "CHC(O)CHC(C)O* → CC(O)CHC(C)O* + H*", "times": "3", "values": "as above"}, {"step": "CC(O)CHC(C)O* → CHC(C)O* + CCO*", "times": "3", "values": "as above"}, {"step": "CHC(C)O* → CCO* + CH*", "times": "3", "values": "as above"}, {"step": "CCO* → CO* + C*", "times": "6", "values": "as above"}, {"step": "CO* → CO(g)", "times": "6", "rev-vdW-DF2": [2.17, 2.17, -6.7, -2.8, -0.1], "r²SCAN+rVV10": [2.37, 2.37, -8.8, -4.5, -1.6], "optB88-vdW": [2.11, 2.11, -6.1, -2.3, 0.3], "RPBE": [1.76, 1.76, -2.3, 0.9, 3.0], "log10_prefactor": 16.3}, {"step": "CH* → C* + H*", "times": "3", "values": "as above"}, {"step": "2 H* → H2*, with no saddle by assumption", "times": "21/2", "note": "Many starts of H2* fell apart as they relaxed on the learned potential PET-MAD, so the simulation lets it split and rejoin with no saddle, beside any path that has one. DFT didn't test that.", "reaction_energy_eV": {"rev-vdW-DF2": 0.54, "r²SCAN+rVV10": 0.6, "optB88-vdW": 0.52, "RPBE": 0.48}}, {"step": "H2* → H2(g)", "times": "21/2", "rev-vdW-DF2": [0.59, 0.59, 8.3, 9.3, 10.0], "r²SCAN+rVV10": [0.75, 0.75, 6.5, 7.8, 8.7], "optB88-vdW": [0.52, 0.52, 9.0, 9.8, 10.4], "RPBE": [0.38, 0.38, 10.5, 11.1, 11.5], "log10_prefactor": 14.4}, {"step": "Rh* → Rh(s)", "reaction_energy_eV": {"rev-vdW-DF2": -0.4, "r²SCAN+rVV10": -0.39, "optB88-vdW": -0.38, "RPBE": -0.34}}]}, "by_thermodynamics": {"about": "Each reactant's most favourable overall reaction by itself or with the film, whatever its rate, among the calculated solids and this network's gases, by rev-vdW-DF2's free energy at 300 °C.", "Rh(acac)3": {"reaction": "Rh(acac)3(g) → Rh(s) + 27/4 C(s) + 3 CO2(g) + 21/4 CH4(g)", "electronic energy, and free energy at 200, 300 and 400 °C with each gas at 1 bar, in eV": {"rev-vdW-DF2": [-4.12, -9.22, -10.18, -11.11], "r²SCAN+rVV10": [-3.84, -8.94, -9.89, -10.83], "optB88-vdW": [-4.01, -9.11, -10.07, -11.0], "RPBE": [-4.95, -10.05, -11.01, -11.94]}, "agreement": "The functionals agree on the sign at 300 °C, where they differ by up to 1.12 eV, or 11% of its mean size."}, "O3": {"reaction": "3/2 Rh(s) + O3(g) → 3/2 RhO2(s)", "electronic energy, and free energy at 200, 300 and 400 °C with each gas at 1 bar, in eV": {"rev-vdW-DF2": [-5.55, -4.43, -4.21, -3.99], "r²SCAN+rVV10": [-6.35, -5.22, -5.01, -4.79], "optB88-vdW": [-5.94, -4.82, -4.6, -4.38], "RPBE": [-4.22, -3.1, -2.88, -2.67]}, "agreement": "The functionals agree on the sign at 300 °C, where they differ by up to 2.13 eV, or 51% of its mean size."}}, "decomposition_in_the_gas": {"method": "Single points in Gaussian bases in our DFT code, on PBE0-D3(BJ) structures, for the single steps that a search with the learned potential OrbMol-v2 found likeliest. Saddles have transition-state theory's rates, and bonds that break without one a ceiling, from rejoining at every collision. The rates are for 10 Pa of the vapour in 100 Pa of N2, and are forward ones alone, so less is lost where the products rejoin. Surfaces, chains and routes of several steps aren't counted, and can be far faster. Against 5 measured rates of silanes' and aluminium alkyls' eliminations at high pressure, the rates were off by a mean factor of 18.1 in ωB97M-V, 19.8 in PBE0-D3(BJ) and 86.0 in r²SCAN-D4. As free-energy barriers, in ωB97M-V, 8 differences between them of over 0.2 eV (0.68 on average) were 29% off, and 100% had the right sign. So ωB97M-V missed our pass mark (tenfold, with differences under 50% off and 85% right in sign). No transition metal's rate was checked, nor the slowing at low pressure. These rates aren't in the simulation.", "Rh(acac)3": {"fastest_at_400_°C": "Rh(acac)3 → Rh(acac)2 + acac", "log10 of a ceiling on the calculated channels' forward rate per second at 200, 300 and 400 °C": {"ωB97M-V": [-8.3, -3.0, 0.8], "PBE0-D3(BJ)": [-8.3, -2.9, 0.8], "r²SCAN-D4": [-11.1, -5.8, -1.7], "ωB97M(2)": [-11.8, -5.9, -1.7]}}, "O3": {"fastest_at_400_°C": "O3 → O2 + O", "log10 of a ceiling on the calculated channels' forward rate per second at 200, 300 and 400 °C": {"ωB97M-V": [0.5, 1.8, 2.7], "PBE0-D3(BJ)": [0.5, 1.8, 2.7], "r²SCAN-D4": [-1.4, 0.2, 1.4], "ωB97M(2)": [0.3, 1.6, 2.5], "CCSD(T)": [-1.6, 0.1, 1.3]}}}}, "simulated_growth": {"about": "Simulated every 25 °C. Growth is the metal's atoms a nm² in the last cycle, and counts from 0.15. It's unlimited, as in chemical vapour deposition, if it's over 30 or if a dose of the precursor by itself still deposits over a quarter as much after 200 to 1,900 s of it, on the shared steps, which lack any traps or routes that this cycle's add. That deposit may then still be changing, by tenfold or more. What one reactant deposits otherwise is named at about that share, and etching is a net loss of the metal. Such rates assume an endless supply of gas. Self-limited growth needn't be saturated, since the cycle may clear the residues that stop a reactant by itself. A window is where growth is self-limited, the metal's share of the deposit is within 9 at.% of the film's, the precursor doesn't go on depositing with its residues, and no foreign solid is named. One is named only if it's favoured at the end of every dose (in unlimited growth, of the precursor's), among the elements and the incomplete set of compounds, nearly all binary, that were calculated. The face also has to hold over one atom a nm² of each of its foreign elements, even if only in whole ligands, so a solid may be favoured within a window too. Of several, the one that gains most for each of its atoms is named, though another may be more stable. Where the cycles swing, and no solid passes that test in all of them, one that passes it in over half of them is named. Wherever growth passed those tests as self-limited, up to five cycles were also run with the precursor's dose 100 times as long, and likewise with that of any co-reactant with Al or Zn. The precursor's part of a deposit is its metal, and that co-reactant's is all the rest. Unless that part was then under 4.5 atoms a nm², or under 7.5 times the usual growth, whole runs followed with the dose 10 and 100 times as long, and one that swings gives its mean. A rise from one length to the next is steep if each usual dose's length adds over 0.15 atoms a nm², and over a quarter of the usual growth. Growth doesn't count as self-limited where that part passes 45 atoms a nm² (80 for the precursor on a metal, with a co-reactant of Si or B, or with one of Al or Zn where the precursor alone deposits under 0.15) with or after a steep rise, even if it then levels off. Where the hundredfold dose gave under 45, but over 13.5 and over 22.5 times the usual growth, a dose 1,000 times as long was run too, which counts only if its own rise is steep. All those runs start from the clean face, which a longer dose can poison sooner, so a rise can be missed. The amounts are given up to 400 °C, and not for the further runs. All four functionals put every checked deposition from a halide, a carbonyl or RuO4 too far uphill, by about half of its enthalpy's mean size, so a lack of growth, or etching, may be false even where they agree.", "doubt": "In the model all sites are alike, and each fragment and top has the best place that was found, so on this face every site can act as the step's edge, and the terraces have no paths of their own. The precursor's carbon has no sink in the model's main runs, so any that stays shuts the face, and limits the growth by assumption. A lack of deposition by the precursor alone, or a window's upper end, is therefore no sign that it's stable. In the other limit, if its carbon can also become graphite with no barrier, which may be too easy, the precursor alone first goes on depositing at 200 °C in rev-vdW-DF2. Only bare C atoms and chains become graphite, so any other fragments can jam the face, and delay that by over 100 K. RhO2 leaves as fast as its vapour pressure in the model allows at 375 to 650 °C in RPBE. That rate is an upper bound, and the pressure can be several powers of ten off, so any etching, onset or end of growth there is unsure. At 150 °C in r²SCAN+rVV10 the cycles don't settle, but swing, and their mean is given. Such swings need the model's uniform layer, and may not be real. Up to 400 °C the film is etched as RhO2 in only some functionals (375 to 400 °C in RPBE), so that may be their error. At 375 °C that gas's vapour pressure is about 1e-17 Pa in rev-vdW-DF2, 1e-23 Pa in r²SCAN+rVV10, 1e-18 Pa in optB88-vdW and 1e-5 Pa in RPBE. In rev-vdW-DF2 at 50 to 225 and 325 to 650 °C the cycles leave over 1.5 units of adsorbed oxide on each nm². It's crowded by its footprint, a rough rule on which the growth can depend strongly. Near or below the simulated amounts of C* and O*, DFT's layers rebuild the face or react, so their saturation is unsure, and a real face may go on reacting. Whether rev-vdW-DF2 has a window rests on which adsorbates are assumed to crowd each other.", "rev-vdW-DF2": {"outcomes": {"50 to 75 °C": "no growth of Rh, with solid RhO2 favoured", "100 to 650 °C": "self-limited growth"}, "°C": [100, 150, 200, 250, 300, 350, 400], "Rh in a cycle": [0.37, 0.86, 0.86, 1.5, 1.8, 1.3, 1.2], "Rh from the precursor alone, with no sink for its carbon": [0, 0, 0, 0, 0, 0, 0], "Rh from the precursor alone, if its residues can form solids, and its carbon graphite, with no barrier": [0, 0.0054, 0.21, 2.3, 20, 140, 690], "C left in broken ligands by its first dose": [12, 12, 9.3, 9.0, 9.2, 8.9, 8.5], "at_75_°C_where_the_cycles_give_no_growth": {"left_on_each_nm2": {"O*": 13, "RhO2*": 1.9, "RhO(acac)*": 1.8, "CH3C(O)O*": 0.14}, "most_limiting_step": "2 O* → O2*, in the dose and purge of O3. Its barrier on the bare face is 2.68 eV. Made ten times faster both ways, it raises the growth a few cycles later from 1.4e-06 to 4e-06, the most of 33 tried that pile up no residue. Over the last 20 of 200 more cycles the mean growth is 1.4e-06 with that haste, and 4.7e-07 without."}}, "r²SCAN+rVV10": {"outcomes": {"50 to 100 °C": "no growth of Rh, with solid RhO2 favoured", "125 to 150 °C": "no growth of Rh, with solid Rh2O3 favoured", "175 to 650 °C": "self-limited growth"}, "°C": [100, 150, 200, 250, 300, 350, 400], "Rh in a cycle": [0, 0.15, 0.97, 1.2, 1.7, 1.8, 1.7], "Rh from the precursor alone, with no sink for its carbon": [0, 0, 0, 0, 0, 0, 0], "Rh from the precursor alone, if its residues can form solids, and its carbon graphite, with no barrier": [0, 0, 0.02, 0.38, 6.3, 69, 460], "where_the_layer_swings_from_cycle_to_cycle_so_that_the_last_ones'_mean_is_given": "150 °C", "C left in broken ligands by its first dose": [13, 13, 11, 9.3, 9.4, 9.5, 9.5], "at_150_°C_where_the_cycles_give_no_growth": {"left_on_each_nm2": {"RhO2*": 3.8, "O*": 3.2, "CC(O)CHC(C)O*": 2.4}}}, "optB88-vdW": {"outcomes": {"50 to 75 °C": "no growth of Rh, with solid RhO2 favoured", "100 to 650 °C": "self-limited growth"}, "°C": [100, 150, 200, 250, 300, 350, 400], "Rh in a cycle": [0.72, 0.87, 0.86, 1.7, 1.9, 1.6, 1.4], "Rh from the precursor alone, with no sink for its carbon": [0, 0, 0, 0, 0, 0, 0], "Rh from the precursor alone, if its residues can form solids, and its carbon graphite, with no barrier": [0, 0.016, 0.3, 3.2, 31, 210, 1100], "C left in broken ligands by its first dose": [13, 12, 9.1, 9.0, 9.1, 8.8, 8.3], "at_75_°C_where_the_cycles_give_no_growth": {"left_on_each_nm2": {"O*": 8.9, "RhO2*": 2.7, "RhO(acac)*": 1.4, "CH3C(O)O*": 0.86}, "most_limiting_step": "2 O* → O2*, in the dose and purge of O3. Its barrier on the bare face is 2.66 eV. Made ten times faster both ways, it raises the growth a few cycles later from 4.1e-07 to 1.2e-06, the most of 36 tried that pile up no residue. Over the last 20 of 200 more cycles the mean growth is 1.2e-06 with that haste, and 4e-07 without."}}, "RPBE": {"outcomes": {"50 to 300 °C": "no growth of Rh, with solid RhO2 favoured", "325 to 350 °C": "no growth of Rh", "375 to 650 °C": "etching"}, "°C": [100, 150, 200, 250, 300, 350, 400], "Rh in a cycle": [0.012, 0, 0, 0, 0, -0.018, -3.1], "Rh from the precursor alone, with no sink for its carbon": [0, 0, 0, 0, 0, 0, 0], "Rh from the precursor alone, if its residues can form solids, and its carbon graphite, with no barrier": [0, 0, 0, 0, 0, 0, 0], "still_changing_in_the_last_cycle": "125 °C", "C left in broken ligands by its first dose": [0, 0, 0, 0, 0, 0, 0], "at_350_°C_where_the_cycles_give_no_growth": {"left_on_each_nm2": {"RhO2*": 4.2, "O*": 0.12}}}, "rev-vdW-DF2, if every adsorbate crowds every other": {"50 to 375 °C": "no growth of Rh, with solid RhO2 favoured", "400 to 625 °C": "no growth of Rh", "650 °C": "self-limited growth"}}, "one_simulated_cycle": {"about": "Cycle 5 of rev-vdW-DF2's simulation at 250 °C, on each nm². Only the largest amounts are given.", "doses": [{"dose": "Rh(acac)3", "gases_given_off_less_taken_up": {"CO(g)": 11, "H2O(g)": 10, "H2(g)": 5.7, "CO2(g)": 3.3, "Rh(acac)3(g)": -1.5}, "left_after_its_purge": {"C*": 6.5, "CO*": 1.5, "C2*": 0.18}}, {"dose": "O3", "gases_given_off_less_taken_up": {"O2(g)": 76000, "O3(g)": -51000, "CO2(g)": 8.3}, "left_after_its_purge": {"O*": 19, "RhO2*": 0.7}}]}, "simulated_window_up_to_400_°C": {"rev-vdW-DF2": "100 to 400 °C", "r²SCAN+rVV10": "175 to 400 °C", "optB88-vdW": "100 to 400 °C", "RPBE": "none", "agreement": "The functionals disagree on whether there is one.", "rev-vdW-DF2, if every adsorbate crowds every other": "none", "what the precursor's own deposition leaves of each window if its carbon can also become graphite with no barrier": {"rev-vdW-DF2": "100 to 200 °C", "r²SCAN+rVV10": "175 to 225 °C", "optB88-vdW": "100 to 175 °C"}, "caveat": "Within rev-vdW-DF2's window, a long dose of the precursor by itself favours solid C. It might go on decomposing on that solid, which the model can't show, so a real window may end far lower.", "solids_within_a_cycle": "At 250 °C rev-vdW-DF2 favours solid C after Rh(acac)3, by 0.64 eV an atom; and RhO2 after O3, by 1.06 eV an atom. The model keeps such atoms on top, for another dose to remove, so a real film may be less pure, or that solid."}}